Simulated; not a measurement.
{"title": "HCl breaking its H–Cl bond, on bare Ir(111)", "sort": "an etchant's dissociation", "process": "chemical etching, by neutral molecules or atoms in a vacuum, with no ions, light or solvent", "equation": "the surface + HCl(g) → Cl (on 1 Ir) + H (on 1 Ir)", "notation": "A star marks an atom that is bound to the rest of the solid, a dot a dangling bond, and (g) one molecule or atom in the gas.", "surface": "bare Ir(111).", "molecules": ["HCl, hydrogen chloride"], "series": [{"series": "A molecule breaks one of its bonds on a bare surface (the surface: bare Ir(111))", "what_changes": "the etchant", "here": "HCl"}, {"series": "A molecule breaks one of its bonds on a bare surface (the etchant: HCl)", "what_changes": "the surface and its site", "here": "bare Ir(111)"}], "method": {"slab": "The slab was cut from the bulk crystal, with 4 atomic layers. The lowest 2 are held at the bulk's places. For this record DFT relaxed all but the 32 held atoms of the slab's 64 (Ir₆₄), in a periodic cell of 10.84 by 10.84 Å at 120° (1.02 nm²) that is 22.5 Å high.", "dft": "Plane-wave PAW DFT in our DFT code, with a cutoff of 570 eV (around which the plane waves fade out), a 3×3 mesh of k-points shifted from Γ by 0.5 and 0.5 of a step, Gaussian smearing of 0.2 eV and a dipole correction. Each gas is one molecule in a box, at the same cutoff. Structures were converged on r²SCAN+rVV10's own forces, to 0.03 eV/Å unless a doubt says otherwise, by our optimiser, in which a learned potential only chooses the next point. Each energy is then a single point with a search for lower electronic states, magnetic ones included. The values in rev-vdW-DF2 and RPBE are such single points on r²SCAN+rVV10's structures, and not those methods' own minima or saddles. RPBE has no dispersion term, so can put a state that dispersion binds, as it does a large adsorbed molecule, far too high. VASP 6.6.1 repeated r²SCAN+rVV10's single points, with its own PAW datasets and a cutoff of 600 eV.", "search": "Paths were searched with the potential PET-MAD (PET-MAD-S 1.6, learned from r²SCAN without spin), with D3(BJ) added. From 1 choice of reacting atoms it relaxed 95 poses with the bonds half made, tried to climb from 1 of them to saddles, and drove the bonds from 10 other starts, and found 11 paths, repeats included. One of the lowest paths was then tried in DFT. Each saddle has a negative curvature in DFT, and was followed down on both sides. A lower path, or another reaction altogether, may exist. Any barrier between the gas and the path's start wasn't searched for in DFT. Beside those counts, a second search from 21 new starts, with another learned potential, offered DFT one further path. The path that is given came from it. The lowest product was sought from poses of the whole gas, and then by 428 relaxations in another learned potential, with the fragments set down at random sites or as in like cases' products. DFT relaxed 4 of the forms that those searches gave. The times that are listed leave out those searches' runs on the potentials.", "zero_point_terms": "They are harmonic, from the vibrations of 4 atoms at and around the reacting bonds, with all the others held.", "warnings": "The optimiser's points go through the program's interface for dynamics, which can warn of a trajectory's energy whenever the search jumps to an unrelated structure. A real change of electronic state at a given structure shows against its single point, and is then listed as a doubt."}, "known_errors": ["This sort of step hasn't been checked against measurements. Where 17 saddles from the same search were set against experiments, mostly for small molecules on silicon and metals, r²SCAN+rVV10's energy from the gas was off by 0.38 eV on average (70% of their mean size), and too low in 16. In a related check of 14 measured bonds of H, O, Cl and I atoms to metals, r²SCAN+rVV10 overbound by a mean 12% (28% in the four with a halogen), where RPBE erred by 5%.", "In a random 44 steps with a whole barrier, a harder search from another seed moved that by a mean 0.04 eV (3%), and lowered no highest saddle by over 0.05 eV, but in two it found only a barrier 0.3 or 0.5 eV (5 or 48%) higher. Of eight with a partial or stray path, it lowered one by 1.05 eV (75% of those barriers' mean). Of 11 with no barrier, it gave a saddle in one. ", "Energies are electronic ones, extrapolated to no smearing, with no zero-point, thermal or entropy terms and no spin–orbit coupling. They hold for this slab and coverage, and the slab's size wasn't varied for this case.", "In tests on other adsorbates, a slab of six planes bound them more strongly than this one, by a mean 0.11 eV in r²SCAN+rVV10 (5% for CO)."], "reacting_bonds": {"mechanism_searched": "One H–Cl bond parts. The halves were drawn towards open atoms of the surface, but are free to end anywhere, or to part further.", "site_and_mechanism": "with Cl drawn to Ir and H to Ir", "bonds_to_break": ["Cl65–H66"], "pairs_that_the_search_drew_together": ["Ir49–Cl65", "Ir50–H66"]}, "outcome": "One saddle was found on the path. The lowest product found is Cl (on 3 Ir) + H (on 1 Ir).", "values": [{"quantity": "barrier", "definition": "The energy of the saddle less that of the path's start.", "eV": {"r²SCAN+rVV10": 0.04, "rev-vdW-DF2": 0.03, "RPBE": 0.07, "r²SCAN+rVV10 in VASP": 0.04}, "agreement": "The slab's 2 methods with dispersion span 0.01 eV.", "zero_point_term_to_add_eV": {"r²SCAN+rVV10": -0.06}}, {"quantity": "saddle's energy from the gas", "definition": "The energy of the saddle less that of the reactants apart. It's negative where the saddle lies below the gas's level.", "eV": {"r²SCAN+rVV10": -0.3, "rev-vdW-DF2": -0.19, "RPBE": 0.34, "r²SCAN+rVV10 in VASP": -0.3}, "agreement": "The slab's 2 methods with dispersion agree on the sign, and span 0.11 eV, or 37% of r²SCAN+rVV10's value. RPBE, without dispersion, has the opposite sign to r²SCAN+rVV10.", "zero_point_term_to_add_eV": {"r²SCAN+rVV10": -0.03}}, {"quantity": "reverse barrier", "definition": "The energy of the saddle less that of the path's end.", "eV": {"r²SCAN+rVV10": 0.91, "rev-vdW-DF2": 0.8, "RPBE": 0.76, "r²SCAN+rVV10 in VASP": 0.91}, "agreement": "The slab's 2 methods with dispersion span 0.11 eV, or 12% of r²SCAN+rVV10's value.", "zero_point_term_to_add_eV": {"r²SCAN+rVV10": -0.06}}, {"quantity": "largest rise", "definition": "Each method's own largest rise from one state to a later one, between the reactants and the products, among the states that it calculated. In r²SCAN+rVV10 it's from the path's start to the saddle.", "eV": {"r²SCAN+rVV10": 0.04, "rev-vdW-DF2": 0.03, "RPBE": 0.34, "r²SCAN+rVV10 in VASP": 0.04}, "agreement": "The slab's 2 methods with dispersion span 0.01 eV.", "zero_point_term_to_add_eV": {"r²SCAN+rVV10": -0.06}}, {"quantity": "adsorption energy", "definition": "The energy of the path's start less that of the reactants apart. It's negative where the gas binds, before it reacts. Only places near the reacting sites were searched.", "eV": {"r²SCAN+rVV10": -0.34, "rev-vdW-DF2": -0.22, "RPBE": 0.27, "r²SCAN+rVV10 in VASP": -0.34}, "agreement": "The slab's 2 methods with dispersion agree on the sign, and span 0.12 eV, or 35% of r²SCAN+rVV10's value. RPBE, without dispersion, has the opposite sign to r²SCAN+rVV10.", "zero_point_term_to_add_eV": {"r²SCAN+rVV10": 0.03}}, {"quantity": "reaction energy", "definition": "The energy of the path's end less that of the reactants apart. It's negative where the step releases energy. The product is the minimum in which this path ends, and may not be the lowest.", "eV": {"r²SCAN+rVV10": -1.21, "rev-vdW-DF2": -1.0, "RPBE": -0.42, "r²SCAN+rVV10 in VASP": -1.2}, "agreement": "The slab's 2 methods with dispersion agree on the sign, and span 0.21 eV, or 17% of r²SCAN+rVV10's value. RPBE, without dispersion, has the same sign as r²SCAN+rVV10.", "zero_point_term_to_add_eV": {"r²SCAN+rVV10": 0.03}}, {"quantity": "reaction energy to the lowest product found", "definition": "The energy of the same bond's splitting, to the lowest product of a separate search over sites and conformers, which a learned potential proposed and DFT relaxed. No path to that product was calculated. This case's series take this value. In it Cl65 is bonded to Ir64, Ir49 and Ir61; H66 is bonded to Ir50.", "eV": {"r²SCAN+rVV10": -1.55, "rev-vdW-DF2": -1.27, "RPBE": -0.56, "r²SCAN+rVV10 in VASP": -1.54}, "agreement": "The slab's 2 methods with dispersion agree on the sign, and span 0.28 eV, or 18% of r²SCAN+rVV10's value. RPBE, without dispersion, has the same sign as r²SCAN+rVV10."}], "rate_constants": {"about": "log₁₀ of rates in s⁻¹ over one saddle at one site, by harmonic transition-state theory. Each takes its method's energies, and r²SCAN+rVV10's quantum vibrations of the atoms that the zero-point terms cover, with those under 50 cm⁻¹ raised to that. The spread is that of the methods with dispersion. It isn't the whole error, since tunnelling, other paths, anharmonic motion and the other atoms' entropy are left out. None is given where a barrier is too low for the theory, or from a molecule that the method binds by under 3kT. They haven't been checked against measurements, and aren't rates of growth or etching.", "tables": [{"of": "From the gas over the saddle. It's for a free site and an ideal gas at 1 Torr, and holds while adsorbed molecules mostly desorb again. None is given where they would mostly fill the site.", "rates": [{"celsius": 600, "log10_per_second": {"r²SCAN+rVV10": null, "rev-vdW-DF2": 4.5, "RPBE": 1.5}}]}, {"of": "Backwards from the path's end over the saddle.", "rates": [{"celsius": 25, "log10_per_second": {"r²SCAN+rVV10": -1.9, "rev-vdW-DF2": -0.1, "RPBE": 0.7}, "spread_in_decades": 1.8}, {"celsius": 250, "log10_per_second": {"r²SCAN+rVV10": 4.4, "rev-vdW-DF2": 5.4, "RPBE": 5.9}, "spread_in_decades": 1.0}, {"celsius": 600, "log10_per_second": {"r²SCAN+rVV10": 7.8, "rev-vdW-DF2": 8.4, "RPBE": 8.7}, "spread_in_decades": 0.6}]}]}, "states": {"about": "All of these are r²SCAN+rVV10's, unless a key names another method. An atom's number is its place in the cell, and a bonded neighbour is any atom within about 1.3 times the sum of the covalent radii, which at a saddle can be a mere contact. Energies count from the surface before the step, with any arriving gas far away. An imaginary wavenumber is from DFT's curvature along a direction that the optimiser's model gave, so its size is a lower limit. Stiff vibrations are the harmonic ones above 1300 cm⁻¹, of the atoms around the reacting bonds alone. Where a molecule has no bound empty level, its LUMO is a state of its box. A d band's centre is taken from 10 eV below the Fermi level to 5 eV above. The dipole is the whole cell's, and is positive where its positive end is on top.", "in_order": [{"state": "the surface before the step", "is": "a minimum", "bonded_neighbours_Å": {"Ir49": "9 Ir at 2.68 to 2.71", "Ir50": "9 Ir at 2.68 to 2.71"}, "bader_charges_e": {"Ir49": -0.07, "Ir50": -0.07}, "work_function_eV": 5.63, "d_band_centres_from_the_fermi_level_eV": {"Ir49": -2.39, "Ir50": -2.39}, "dipole_e_Å": 0.01}, {"state": "the arriving gas", "is": "a molecule of HCl", "lengths_Å": {"Cl65–H66": 1.28}, "stiff_vibrations_per_cm": [2973], "bonded_neighbours_Å": {"Cl65": "H66 1.28", "H66": "Cl65 1.28"}, "bader_charges_e": {"Cl65": -0.29, "H66": 0.29}, "homo_lumo_gap_eV": {"r²SCAN+rVV10": 7.77}}, {"state": "the path's start", "is": "a minimum", "energy_eV": -0.34, "lengths_Å": {"Cl65–H66": 1.29, "Ir49–Cl65": 2.62, "Ir50–H66": 3.05}, "stiff_vibrations_per_cm": [2787], "bonded_neighbours_Å": {"Ir49": "Cl65 2.62, 9 Ir at 2.70 to 2.73", "Ir50": "9 Ir at 2.67 to 2.73", "Cl65": "H66 1.29, Ir49 2.62", "H66": "Cl65 1.29"}, "bader_charges_e": {"Ir49": 0.02, "Ir50": -0.12, "Cl65": -0.24, "H66": 0.33, "sum over the atoms from the gas": 0.09}, "work_function_eV": 5.11, "dipole_e_Å": 0.31}, {"state": "the saddle", "is": "a saddle", "energy_eV": -0.3, "lengths_Å": {"Cl65–H66": 1.37, "Ir49–Cl65": 2.58, "Ir50–H66": 2.26}, "imaginary_wavenumber_per_cm": 185, "stiff_vibrations_per_cm": [1753], "bonded_neighbours_Å": {"Ir49": "Cl65 2.58, 9 Ir at 2.69 to 2.75", "Ir50": "9 Ir at 2.69 to 2.75", "Cl65": "H66 1.37, Ir49 2.58", "H66": "Cl65 1.37"}, "bader_charges_e": {"Ir49": 0.04, "Ir50": -0.16, "Cl65": -0.3, "H66": 0.31, "sum over the atoms from the gas": 0.01}, "work_function_eV": 5.39, "dipole_e_Å": 0.15}, {"state": "the path's end", "is": "a minimum", "energy_eV": -1.21, "lengths_Å": {"Cl65–H66": 3.22, "Ir49–Cl65": 2.31, "Ir50–H66": 1.59}, "stiff_vibrations_per_cm": [2204], "bonded_neighbours_Å": {"Ir49": "Cl65 2.31, 9 Ir at 2.70 to 2.75", "Ir50": "H66 1.59, 9 Ir at 2.70 to 2.75", "Cl65": "Ir49 2.31", "H66": "Ir50 1.59"}, "bader_charges_e": {"Ir49": 0.15, "Ir50": -0.01, "Cl65": -0.41, "H66": -0.05, "sum over the atoms from the gas": -0.46}, "work_function_eV": 5.82, "dipole_e_Å": -0.1}]}, "structures": {"about": "Positions in Å of the reacting groups and the atoms that hold them, with the vacuum along +z. The minima and saddles are r²SCAN+rVV10's. The slab is periodic in its plane, so two bonded atoms may be printed a cell apart.", "the path's start": "Ir49 0.00 6.26 12.62; Ir50 -1.36 8.63 12.56; Cl65 -0.03 6.32 15.24; H66 -0.71 7.42 15.29", "the saddle": "Ir49 0.01 6.25 12.62; Ir50 -1.36 8.63 12.59; Cl65 -0.22 6.62 15.16; H66 -0.84 7.68 14.57", "the path's end": "Ir49 0.01 6.25 12.62; Ir50 -1.36 8.62 12.64; Cl65 0.20 5.86 14.90; H66 -1.37 8.59 14.23"}, "run_times": ["search for the step's paths with the learned potential PET-MAD and D3(BJ) (66 atoms): 448 s on 16 vCPUs (AMD EPYC).", "starts for a second search with the learned potential PET-MAD and D3(BJ) (66 atoms): 175 s on 8 vCPUs (AMD EPYC).", "searches for saddles and their ends with a learned potential, and not DFT (66 atoms): 9 s on one shared H100.", "single points on a second search's paths with the learned potential PET-MAD and D3(BJ) (66 atoms): 39 s on 4 vCPUs (AMD EPYC).", "r²SCAN+rVV10 relaxation in our DFT code, with the learned potential PET-MAD choosing the steps, 6 runs (64 to 66 atoms): 152 to 267 s each on 16 vCPUs (AMD EPYC, AMD EPYC 9755, Intel Xeon 6975P-C, Intel Xeon Platinum 8488C).", "r²SCAN+rVV10 single point in our DFT code, with a search for lower electronic states, 9 runs (64 to 66 atoms): 589 to 1,913 s each on 16 vCPUs (AMD EPYC, AMD EPYC 9755, Intel Xeon, Intel Xeon 6975P-C, Intel Xeon Platinum 8488C).", "r²SCAN+rVV10 relaxation of a molecule in our DFT code, with the learned potential PET-MAD choosing the steps (2 atoms): 14 s on 8 vCPUs (AMD EPYC).", "r²SCAN+rVV10 single point of a molecule in our DFT code, with a search for lower electronic states (2 atoms): 14 s on 8 vCPUs (AMD EPYC).", "r²SCAN+rVV10 search for saddles and their ends in our DFT code, with the learned potential PET-MAD choosing the steps (66 atoms): 1,410 s on 16 vCPUs (AMD EPYC).", "rev-vdW-DF2 single point in our DFT code, with a search for lower electronic states, 2 runs (64 to 66 atoms): 379 to 550 s each on 16 vCPUs (AMD EPYC 9755, Intel Xeon).", "RPBE single point in our DFT code, with a search for lower electronic states, 2 runs (64 to 66 atoms): 352 to 539 s each on 16 vCPUs (AMD EPYC, AMD EPYC 9755).", "rev-vdW-DF2 single point of a molecule in our DFT code, with a search for lower electronic states (2 atoms): 11 s on 8 vCPUs (AMD EPYC).", "RPBE single point of a molecule in our DFT code, with a search for lower electronic states (2 atoms): 6 s on 8 vCPUs (AMD EPYC).", "rev-vdW-DF2 single points on 3 structures in our DFT code, with a search for lower electronic states (66 atoms): 1,349 s on 16 vCPUs (AMD EPYC).", "RPBE single points on 3 structures in our DFT code, with a search for lower electronic states (66 atoms): 743 s on 16 vCPUs (AMD EPYC).", "r²SCAN+rVV10 force constants by finite differences in our DFT code, 4 runs (64 to 66 atoms): 587 to 1,203 s each on 16 vCPUs (AMD EPYC).", "r²SCAN+rVV10 force constants by finite differences in our DFT code (2 atoms): 23 s on 8 vCPUs (AMD EPYC)."]}